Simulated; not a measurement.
{"series": "Ions by the loss of dmae from M(dmae)2, in the gas", "what_changes": "the central atom, M", "about": "These values are gathered from the members' own records, and the series may have further members that aren't given here. A pair of members is compared in the methods that have both. The methods disagree on it if two put it in opposite orders, each by more than any stated margin, and it's otherwise too close to tell if one is within that margin. Signs are counted likewise. A percentage is null where the mean size is within the margin. Agreement between methods doesn't show that they're right.", "quantities": [{"quantity": "the threshold at 0 K of dissociative attachment, with the electron on what is lost, in eV", "methods_and_checks": ["A threshold is the least energy that an electron has to bring for the parts at rest, with no barrier or resonance calculated, and a negative one means that the step gives out energy. Single points in PySCF, in a triple-zeta basis with diffuse functions (quadruple zeta for CCSD(T)), on ωB97X-D3(BJ) structures, with a shared spin–orbit shift and, unless the value is vertical, zero-point energy. A member may never have been made. Each ion has the lowest form that any start reached. Other isomers weren't searched for, and may lie lower. Thresholds of attachment aren't checked against measurements."], "members": [{"member": "e⁻ + Mo(dmae)2 → Mo(dmae) + dmae⁻", "note": "The triplet of Mo(dmae)2 lies too close to its quintet to be sure of its spin.", "ωB97M-V": 3.42, "PBE0-D3(BJ)": 3.3, "r²SCAN-D4": 3.12, "B2GP-PLYP-D3(BJ)": 3.58}, {"member": "e⁻ + Ru(dmae)2 → Ru(dmae) + dmae⁻", "note": "The singlet of Ru(dmae)2 lies too close to its triplet to be sure of its spin. The quartet of Ru(dmae) lies too close to its doublet to be sure of its spin. Its own record has more doubts.", "ωB97M-V": 3.4, "PBE0-D3(BJ)": 3.42, "r²SCAN-D4": 3.39, "B2GP-PLYP-D3(BJ)": 3.56}, {"member": "e⁻ + Rh(dmae)2 → Rh(dmae) + dmae⁻", "note": "The triplet of Rh(dmae) lies too close to its singlet to be sure of its spin. In ωB97M-V, Rh(dmae) is a mixture of spins (⟨S²⟩ is 0.29, against 0.00 for a pure singlet), and no energy is corrected for that.", "ωB97M-V": 3.06, "PBE0-D3(BJ)": 3.1, "r²SCAN-D4": 3.31, "B2GP-PLYP-D3(BJ)": 3.3}, {"member": "e⁻ + Ir(dmae)2 → Ir(dmae) + dmae⁻", "ωB97M-V": 4.08, "PBE0-D3(BJ)": 4.03, "r²SCAN-D4": 4.08, "B2GP-PLYP-D3(BJ)": 4.11}, {"member": "e⁻ + Ni(dmae)2 → Ni(dmae) + dmae⁻", "note": "In the reference determinant of B2GP-PLYP-D3(BJ), Ni(dmae) is a mixture of spins (⟨S²⟩ is 1.64, against 0.75 for a pure doublet), which makes B2GP-PLYP-D3(BJ) less sure. In B2GP-PLYP-D3(BJ), Ni(dmae) slid away from the electronic state that it started in.", "ωB97M-V": 2.72, "PBE0-D3(BJ)": 2.63, "r²SCAN-D4": 2.95, "B2GP-PLYP-D3(BJ)": 3.5}, {"member": "e⁻ + Cu(dmae)2 → Cu(dmae) + dmae⁻", "ωB97M-V": 1.91, "PBE0-D3(BJ)": 2.02, "r²SCAN-D4": 2.25, "B2GP-PLYP-D3(BJ)": 1.45}, {"member": "e⁻ + Zn(dmae)2 → Zn(dmae) + dmae⁻", "ωB97M-V": 2.53, "PBE0-D3(BJ)": 2.41, "r²SCAN-D4": 2.35, "B2GP-PLYP-D3(BJ)": 2.56}, {"member": "e⁻ + Ge(dmae)2 → Ge(dmae) + dmae⁻", "ωB97M-V": 2.41, "PBE0-D3(BJ)": 2.27, "r²SCAN-D4": 2.23, "B2GP-PLYP-D3(BJ)": 2.44}, {"member": "e⁻ + Sn(dmae)2 → Sn(dmae) + dmae⁻", "ωB97M-V": 2.33, "PBE0-D3(BJ)": 2.18, "r²SCAN-D4": 2.17, "B2GP-PLYP-D3(BJ)": 2.36}], "agreement": {"margin": 0.05, "all methods": {"on_each_member's_sign": {"agree": 9, "disagree": 0}, "on_each_pair's_order": {"agree": 31, "disagree": 3, "too_close_to_tell": 2}}, "PBE0-D3(BJ) against ωB97M-V": {"on_each_member's_sign": {"agree": 9, "disagree": 0}, "on_each_pair's_order": {"agree": 35, "disagree": 0, "too_close_to_tell": 1}, "mean_difference": -0.0556, "mean_absolute_difference_as_percent_of_the_mean_size": 3.2, "mean_absolute_difference_in_changes_between_members_as_percent_of_their_mean_size": 13.3}, "r²SCAN-D4 against ωB97M-V": {"on_each_member's_sign": {"agree": 9, "disagree": 0}, "on_each_pair's_order": {"agree": 32, "disagree": 2, "too_close_to_tell": 2}, "mean_difference": -0.00111, "mean_absolute_difference_as_percent_of_the_mean_size": 6.4, "mean_absolute_difference_in_changes_between_members_as_percent_of_their_mean_size": 33.4}, "B2GP-PLYP-D3(BJ) against ωB97M-V": {"on_each_member's_sign": {"agree": 9, "disagree": 0}, "on_each_pair's_order": {"agree": 34, "disagree": 1, "too_close_to_tell": 1}, "mean_difference": 0.111, "mean_absolute_difference_as_percent_of_the_mean_size": 7.4, "mean_absolute_difference_in_changes_between_members_as_percent_of_their_mean_size": 41.4}}}, {"quantity": "the threshold at 0 K of dissociative ionisation, in eV", "methods_and_checks": ["A threshold is the least energy that an electron has to bring for the parts at rest, with no barrier or resonance calculated, and a negative one means that the step gives out energy. Single points in PySCF, in a triple-zeta basis with diffuse functions (quadruple zeta for CCSD(T)), on ωB97X-D3(BJ) structures, with a shared spin–orbit shift and, unless the value is vertical, zero-point energy. A member may never have been made. Each ion has the lowest form that any start reached. Other isomers weren't searched for, and may lie lower. The check that follows covers only the members that are marked as within it. On 16 measured thresholds of dissociative ionisation (of halomethanes, three hydrides and three carbonyls), ωB97M-V is off by a mean of 0.25 eV (2.1%), which passes the limit of 3% that was set beforehand, as do its trends."], "members": [{"member": "e⁻ + Mo(dmae)2 → Mo(dmae)⁺ + dmae + 2 e⁻", "note": "The triplet of Mo(dmae)2 lies too close to its quintet to be sure of its spin.", "ωB97M-V": 10.44, "PBE0-D3(BJ)": 10.19, "r²SCAN-D4": 10.02, "B2GP-PLYP-D3(BJ)": 10.62}, {"member": "e⁻ + Ru(dmae)2 → Ru(dmae)⁺ + dmae + 2 e⁻", "note": "The singlet of Ru(dmae)2 lies too close to its triplet to be sure of its spin.", "ωB97M-V": 10.84, "PBE0-D3(BJ)": 10.55, "r²SCAN-D4": 10.5, "B2GP-PLYP-D3(BJ)": 10.99}, {"member": "e⁻ + Rh(dmae)2 → Rh(dmae)⁺ + dmae + 2 e⁻", "ωB97M-V": 11.09, "PBE0-D3(BJ)": 10.81, "r²SCAN-D4": 10.83, "B2GP-PLYP-D3(BJ)": 11.29}, {"member": "e⁻ + Ir(dmae)2 → Ir(dmae)⁺ + dmae + 2 e⁻", "ωB97M-V": 11.89, "PBE0-D3(BJ)": 11.59, "r²SCAN-D4": 11.53, "B2GP-PLYP-D3(BJ)": 12.05}, {"member": "e⁻ + Ni(dmae)2 → Ni(dmae)⁺ + dmae + 2 e⁻", "ωB97M-V": 10.93, "PBE0-D3(BJ)": 10.52, "r²SCAN-D4": 10.68, "B2GP-PLYP-D3(BJ)": 11.19}, {"member": "e⁻ + Cu(dmae)2 → Cu(dmae)⁺ + dmae + 2 e⁻", "ωB97M-V": 10.75, "PBE0-D3(BJ)": 10.47, "r²SCAN-D4": 10.47, "B2GP-PLYP-D3(BJ)": 10.95}, {"member": "e⁻ + Zn(dmae)2 → Zn(dmae)⁺ + dmae + 2 e⁻", "note": "In ωB97M-V the form found of Zn(dmae)⁺ lies 0.26 eV above Zn and dmae⁺ (rearranged), so it's at best metastable, and a loose complex of those would be lower.", "ωB97M-V": 10.82, "PBE0-D3(BJ)": 10.56, "r²SCAN-D4": 10.54, "B2GP-PLYP-D3(BJ)": 10.91}, {"member": "e⁻ + Ge(dmae)2 → Ge(dmae)⁺ + dmae + 2 e⁻", "ωB97M-V": 9.38, "PBE0-D3(BJ)": 9.16, "r²SCAN-D4": 9.1, "B2GP-PLYP-D3(BJ)": 9.48}, {"member": "e⁻ + Sn(dmae)2 → Sn(dmae)⁺ + dmae + 2 e⁻", "ωB97M-V": 9.47, "PBE0-D3(BJ)": 9.18, "r²SCAN-D4": 9.14, "B2GP-PLYP-D3(BJ)": 9.52}], "agreement": {"margin": 0.05, "all methods": {"on_each_member's_sign": {"agree": 9, "disagree": 0}, "on_each_pair's_order": {"agree": 29, "disagree": 0, "too_close_to_tell": 7}}, "PBE0-D3(BJ) against ωB97M-V": {"on_each_member's_sign": {"agree": 9, "disagree": 0}, "on_each_pair's_order": {"agree": 31, "disagree": 0, "too_close_to_tell": 5}, "mean_difference": -0.287, "mean_absolute_difference_as_percent_of_the_mean_size": 2.7, "mean_absolute_difference_in_changes_between_members_as_percent_of_their_mean_size": 6.1}, "r²SCAN-D4 against ωB97M-V": {"on_each_member's_sign": {"agree": 9, "disagree": 0}, "on_each_pair's_order": {"agree": 33, "disagree": 0, "too_close_to_tell": 3}, "mean_difference": -0.311, "mean_absolute_difference_as_percent_of_the_mean_size": 2.9, "mean_absolute_difference_in_changes_between_members_as_percent_of_their_mean_size": 7.2}, "B2GP-PLYP-D3(BJ) against ωB97M-V": {"on_each_member's_sign": {"agree": 9, "disagree": 0}, "on_each_pair's_order": {"agree": 32, "disagree": 0, "too_close_to_tell": 4}, "mean_difference": 0.154, "mean_absolute_difference_as_percent_of_the_mean_size": 1.5, "mean_absolute_difference_in_changes_between_members_as_percent_of_their_mean_size": 8.8}}}, {"quantity": "the threshold at 0 K of dissociative attachment, with the electron on what remains, in eV", "methods_and_checks": ["A threshold is the least energy that an electron has to bring for the parts at rest, with no barrier or resonance calculated, and a negative one means that the step gives out energy. Single points in PySCF, in a triple-zeta basis with diffuse functions (quadruple zeta for CCSD(T)), on ωB97X-D3(BJ) structures, with a shared spin–orbit shift and, unless the value is vertical, zero-point energy. A member may never have been made. Each ion has the lowest form that any start reached. Other isomers weren't searched for, and may lie lower. Thresholds of attachment aren't checked against measurements."], "members": [{"member": "e⁻ + Mo(dmae)2 → Mo(dmae)⁻ (rearranged) + dmae", "note": "Mo(dmae)⁻ has 1 stretched or broken Mo–N bond (4.62 Å). So this value isn't comparable with an intact ion's. The methods disagree on the spin of Mo(dmae)⁻: the septet is lower in PBE0-D3(BJ) and r²SCAN-D4, by up to 0.11 eV. The relaxed Mo(dmae)⁻ is taken as the quintet in every method. The triplet of Mo(dmae)2 lies too close to its quintet to be sure of its spin.", "ωB97M-V": 4.65, "PBE0-D3(BJ)": 4.63, "r²SCAN-D4": 4.4, "B2GP-PLYP-D3(BJ)": 5.09}, {"member": "e⁻ + Ru(dmae)2 → Ru(dmae)⁻ + dmae", "note": "The singlet of Ru(dmae)2 lies too close to its triplet to be sure of its spin.", "ωB97M-V": 4.73, "PBE0-D3(BJ)": 4.43, "r²SCAN-D4": 4.28, "B2GP-PLYP-D3(BJ)": 4.88}, {"member": "e⁻ + Rh(dmae)2 → Rh(dmae)⁻ + dmae", "note": "The doublet of Rh(dmae)⁻ lies too close to its quartet to be sure of its spin.", "ωB97M-V": 4.47, "PBE0-D3(BJ)": 4.16, "r²SCAN-D4": 4.21, "B2GP-PLYP-D3(BJ)": 4.66}, {"member": "e⁻ + Ir(dmae)2 → Ir(dmae)⁻ + dmae", "note": "The doublet of Ir(dmae)⁻ lies too close to its quartet to be sure of its spin.", "ωB97M-V": 5.24, "PBE0-D3(BJ)": 4.98, "r²SCAN-D4": 4.83, "B2GP-PLYP-D3(BJ)": 5.45}, {"member": "e⁻ + Ni(dmae)2 → Ni(dmae)⁻ + dmae", "note": "The methods disagree on the spin of Ni(dmae)⁻: the singlet is lower in B2GP-PLYP-D3(BJ), by up to 0.65 eV. The relaxed Ni(dmae)⁻ is taken as the triplet in every method. In B2GP-PLYP-D3(BJ), Ni(dmae)⁻ slid away from the electronic state that it started in.", "ωB97M-V": 4.22, "PBE0-D3(BJ)": 3.82, "r²SCAN-D4": 3.97, "B2GP-PLYP-D3(BJ)": 4.81}, {"member": "e⁻ + Cu(dmae)2 → Cu(dmae)⁻ + dmae", "ωB97M-V": 3.29, "PBE0-D3(BJ)": 3.08, "r²SCAN-D4": 3.12, "B2GP-PLYP-D3(BJ)": 2.93}, {"member": "e⁻ + Zn(dmae)2 → Zn(dmae)⁻ (rearranged) + dmae", "note": "Zn(dmae)⁻ has 1 stretched or broken Zn–N bond (4.97 Å). So this value isn't comparable with an intact ion's.", "ωB97M-V": 2.99, "PBE0-D3(BJ)": 2.79, "r²SCAN-D4": 2.7, "B2GP-PLYP-D3(BJ)": 3.21}, {"member": "e⁻ + Ge(dmae)2 → Ge(dmae)⁻ (rearranged) + dmae", "note": "Ge(dmae)⁻ has 1 stretched or broken Ge–N bond (4.87 Å). So this value isn't comparable with an intact ion's.", "ωB97M-V": 4.02, "PBE0-D3(BJ)": 3.66, "r²SCAN-D4": 3.48, "B2GP-PLYP-D3(BJ)": 4.21}, {"member": "e⁻ + Sn(dmae)2 → Sn(dmae)⁻ (rearranged) + dmae", "note": "Sn(dmae)⁻ has 1 stretched or broken Sn–N bond (4.77 Å). So this value isn't comparable with an intact ion's.", "ωB97M-V": 3.78, "PBE0-D3(BJ)": 3.39, "r²SCAN-D4": 3.24, "B2GP-PLYP-D3(BJ)": 3.98}], "agreement": {"margin": 0.05, "all methods": {"on_each_member's_sign": {"agree": 9, "disagree": 0}, "on_each_pair's_order": {"agree": 33, "disagree": 3}}, "PBE0-D3(BJ) against ωB97M-V": {"on_each_member's_sign": {"agree": 9, "disagree": 0}, "on_each_pair's_order": {"agree": 35, "disagree": 1}, "mean_difference": -0.272, "mean_absolute_difference_as_percent_of_the_mean_size": 6.6, "mean_absolute_difference_in_changes_between_members_as_percent_of_their_mean_size": 15.7}, "r²SCAN-D4 against ωB97M-V": {"on_each_member's_sign": {"agree": 9, "disagree": 0}, "on_each_pair's_order": {"agree": 35, "disagree": 1}, "mean_difference": -0.351, "mean_absolute_difference_as_percent_of_the_mean_size": 8.5, "mean_absolute_difference_in_changes_between_members_as_percent_of_their_mean_size": 18.7}, "B2GP-PLYP-D3(BJ) against ωB97M-V": {"on_each_member's_sign": {"agree": 9, "disagree": 0}, "on_each_pair's_order": {"agree": 33, "disagree": 3}, "mean_difference": 0.203, "mean_absolute_difference_as_percent_of_the_mean_size": 6.8, "mean_absolute_difference_in_changes_between_members_as_percent_of_their_mean_size": 30.6}}}]}